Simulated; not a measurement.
{"formula": "Tl2UPu2Se6", "space_group": "C2/m", "property": "refractive index and optical absorption", "method": {"name": "r²SCAN+rVV10 by independent particles, moved to HSE06's gap, without excitons, local fields, phonons or spin–orbit coupling", "program": "dft", "known_error": "We have no test on magnets, and in our tests on 54 other crystals with direct gaps over 1.2 eV, it missed the refractive index measured below the gap by 3% on average."}, "notes": ["Spin–orbit coupling, which is left out, splits a partly filled f shell, and may change the gap and this spectrum markedly.", "The onsets share the error of HSE06's gap. We have no test on such magnets, and in our tests on four magnetic dioxides of actinides HSE06 missed the measured gap by 0.3 eV on average.", "Coordinates of k are in the reciprocal axes of the conventional cell.", "The remaining notes are on the crystal's structure and ground state.", "A partly filled 5f shell has several states in r²SCAN, and a calculation can end in one that is up to 0.1 eV per atom above the lowest, with another gap and another ranking of the magnetic orders.", "The ground state's moments on uranium and plutonium are the spins alone, without the orbital moments that spin–orbit coupling brings. The real moments on uranium and plutonium, and their order, may be quite different, or they may vanish.", "r²SCAN puts the filled 5f levels of uranium and plutonium too high and the empty ones too low, so the real gap may be much wider than r²SCAN's.", "r²SCAN+rVV10 can choose the wrong magnetic order, or give one to a crystal that really has none."], "caution": "The crystal's structure or ground state is in some doubt; see the notes after the results.", "structure": {"cell": {"a": 7.317, "b": 12.669, "c": 7.983, "beta": 108.17}, "sites": [["Tl", "4g", 0, 0.1685, 0], ["U", "2c", 0, 0, 0.5], ["Pu", "4h", 0, 0.3325, 0.5], ["Se", "4i", 0.2536, 0, 0.2951], ["Se", "8j", 0.2324, 0.1639, 0.706]], "relaxed_in": "r²SCAN+rVV10", "starting_structure": "a calculated one from the Alexandria database"}, "values": {"refractive_index_at_long_wavelengths": 2.6, "electronic_permittivity": 6.78, "refractive_index_at_589_nm": 3.3, "refractive_index_at_589_nm_by_polarisation": {"perpendicular to the ab plane": 2.6, "along a": 3.56, "along b": 3.64}, "birefringence_at_long_wavelengths": 0.295, "birefringence_at_589_nm": 1.041, "abbe_number": null, "onset_of_direct_absorption_at_1_per_μm_eV": 1.98, "onset_above_band_gap_eV": 0.08, "onset_of_direct_absorption_at_10_per_μm_eV": 2.16, "direct_absorption_at_589_nm_per_μm": 6.3, "efficiency_of_an_ideal_solar_cell_0.5_μm_thick_by_direct_absorption_percent": 22.6}, "ground_state": {"method": "r²SCAN+rVV10", "program": "dft", "energy_above_hull_meV_per_atom": 30, "magnetic_order": "ferromagnetic", "kind_of_order_is_decided_in_this_method": false}, "notes_on_the_results": {"notes": ["Every transition is moved up by 1.50 eV, which makes the least direct gap 1.91 eV, as in HSE06. That is also its band gap, to within 0.02 eV.", "The transition across r²SCAN+rVV10's least direct gap, at a point near k = (0.33, 1, 0), is forbidden or nearly so: its Kane energy 2|p|²/m is under 0.01 eV. No transition at that point up to 3.0 eV higher has a mean Kane energy of 1 eV.", "Some polarisation reaches 1 per μm at 1.92 eV, and at 2.17 eV all of them do, a spread of 0.25 eV. The first polarisation lies along b and the last perpendicular to the ab plane, 90° apart.", "Up to 9 eV, the mean ε₂, smoothed by 0.1 eV, has peaks of 3.6 at 2.5 eV, 3.4 at 3.0 eV and 11 at 6.5 eV.", "Light of 589 nm lies above the direct gap, so the index there is the real part of a complex one, which we haven't tested and which can change fast with the wavelength. The mean index doesn't rise from 656 nm to 486, where it is 2.97 and 2.87, so it has no Abbe number.", "Sunlight (AM1.5G) offers 17.0 mA/cm² above the band gap of 1.90 eV, of which a film 500 nm thick on a mirror, with no reflection at its front, absorbs 15.4. With only the radiative loss of a perfect absorber with that gap, a film's efficiency would be 22.6%. That is as uncertain as the absorption near the edge.", "The shift exceeds the gap that it corrects, so the strength of the absorption near the edge is uncertain. Where that absorption is strong, the index is uncertain too, even at long wavelengths. In a magnet one shift for all transitions is crude, and those within an ion's own shell, which colour many such crystals, are missing. With Tl, uranium and Pu, spin–orbit coupling could lower the edge by anything from almost nothing to about 1.2 eV, and no value from this spectrum is corrected for that. If p, d or f levels of Tl, uranium and Pu form a band edge, spin–orbit coupling mixes them, which can brighten a weak or forbidden transition, though not one that parity forbids, and can shrink the spread between polarisations. r²SCAN+rVV10 misplaces the f levels of uranium and Pu, so the transitions from or to them are unreliable.", "The remaining notes are on the crystal's structure and ground state.", "The magnetic order is undecided, since the runs disagree on how the lowest states rank.", "The magnetic order is in doubt, since the runs that ranked the orders may have filled the orbitals differently."]}, "run_times": {"this_property": ["HSE06 single point with band energies, 2 runs (11 atoms, 3×3×3 k-mesh, bands at 8 k-points, spin-polarised): 12 to 37 min each on 16 vCPUs (Intel Xeon).", "PBEsol+U single point, 2 runs (11 atoms, 8 k-points, spin-polarised): 12 s to 1.9 min each on 4 vCPUs (AMD EPYC).", "PBEsol+U search for the lowest filling of the orbitals (11 atoms, 8 k-points, spin-polarised, light settings): 2.2 min on 4 vCPUs (AMD EPYC).", "r²SCAN+rVV10 single point with independent-particle optics, 2 runs (11 atoms, 108 k-points, spin-polarised): 10 min (1 k-point for the optics, 51 empty bands) and 32 min (98 empty bands, k·p interpolation between the k-points) on 16 vCPUs (Intel Xeon).", "Together these used 25 vCPU-hours."]}}